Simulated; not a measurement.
{"formula": "YSc3Pd2", "space_group": "Pmc2_1", "property": "plasma frequency and Fermi velocity", "method": {"name": "r²SCAN", "program": "The DFT code and BoltzTraP2 26.3.1", "known_error": "In our tests on 28 metals, its plasma frequencies missed the measured ones by 13% in the median and were mostly too high, most of all in the magnets Fe and FeSn, at 1.7 and 2.6 times the measured."}, "notes": ["BoltzTraP2 interpolated the bands from 360 irreducible k-points. The sums over the Fermi surface are at 300 K, without spin–orbit coupling. The plasma frequency is Drude's, unscreened. All electrons are taken to have one mean free path λ, which isn't calculated. Correlations that make electrons heavier are left out."], "structure": {"cell": {"a": 4.626, "b": 8.341, "c": 6.75}, "sites": [["Y", "2a", 0, 0.0741, 0], ["Sc", "2a", 0, 0.3363, 0.3706], ["Sc", "2b", 0.5, 0.183, 0.6576], ["Sc", "2b", 0.5, 0.4279, 0.0341], ["Pd", "2a", 0, 0.3505, 0.766], ["Pd", "2b", 0.5, 0.1588, 0.2647]], "relaxed_in": "r²SCAN", "starting_structure": "a calculated one from the Alexandria database"}, "values": {"plasma_frequency_eV": 1.93, "rms_fermi_velocity_1e5_m_per_s": 1.72, "resistivity_times_mean_free_path_1e-16_ohm_m2": 24.1, "lowest_plasma_frequency_eV": 1.48, "highest_plasma_frequency_eV": 2.35, "resistivity_times_mean_free_path_along_best_axis_1e-16_ohm_m2": 17.2, "resistivity_times_mean_free_path_along_worst_axis_1e-16_ohm_m2": 37.4}, "ground_state": {"method": "r²SCAN", "program": "dft", "energy_above_hull_meV_per_atom": 17, "magnetic_order": "none"}, "notes_on_the_results": {"notes": ["The plasma frequency is 2.35 eV along a, 1.88 along b and 1.48 along c, with a root mean square of 1.93. On their own k-mesh, these sums have 1.05 states per eV and atom at the Fermi level.", "The resistivity times λ is 17.2 × 10⁻¹⁶ Ω m² along a, 25.4 along b and 37.4 along c, with a harmonic mean of 24.1."]}, "run_times": {"this_property": ["r²SCAN single point with band energies, 5 runs (12 atoms, 168 k-points): from 21 s (bands at 60 k-points) to 35 s (bands at 320 k-points) on 16 vCPUs (AMD EPYC), summing to 2.3 min.", "BoltzTraP2, band interpolation and Boltzmann transport, 3 runs (12 atoms, 9 bands): from 3 s (60 irreducible k-points) to 3 s (360 irreducible k-points) on 4 vCPUs (Intel Xeon), summing to 9 s.", "Together these used 38 vCPU-minutes."]}}